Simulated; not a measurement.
{"property": "XPS core-level shifts at a defect", "host": "hexagonal La₂O₃", "formula": "La2O3", "space_group": "P-3m1", "defect": "Ti on a site of La", "symbol": "Ti_La(+1)", "charge": 1, "series": ["Core-level shifts of the host's atoms around a guest on a site of La in hexagonal La₂O₃"], "method": "Every value is calculated by DFT, and not measured, in the plane-wave PAW program VASP 6.6.1. The cell has 120 sites, on a lattice from r²SCAN in our DFT code, with one mean-value k-point, a cutoff of 410 eV and the PAW files La, O and Ti_sv. The start is the lowest state of this charge in an earlier search of many sites, shapes and spins, in r²SCAN and HSE06. Its relaxation is in the meta-GGA r²SCAN, as a closed shell. That state's bonds, charges and core levels are used to choose at most three atoms, within 5.5 Å of the defect. On that structure, r²SCAN, the screened hybrid HSE06 and the GGA PBEsol give each one's binding energy as the difference of two total energies (ΔSCF), without and with a whole core hole. Its electron leaves the cell, the valence electrons relax, and the atoms and the other core electrons are held. The hole has no spin, and there is no spin–orbit coupling. Such an energy holds a constant of the PAW file, so only its shift is given, from a reference in the same supercell. Our own code aligns each cell with the perfect one by its far atoms' core levels, and takes out the potential of a charged defect's images, as Kumagai and Oba's point charges (Phys. Rev. B 89, 195205) in the crystal's calculated static permittivity. Bader charges are from critic2, with the smooth valence density summed in the whole density's basins, so they can differ from all-electron ones. The warm-ups start from neutral atoms' density, which in a charged cell draws a harmless warning from VASP's mixer (BRMIX).", "definitions": "A positive shift is to a higher binding energy. It's that between two peaks of one sample, with one Fermi level, in the limit of few defects. A defect that moves the Fermi level also moves all the peaks together, which isn't counted. A charged defect's own potential is counted, with no screening by free carriers or by a nearby defect of the other sign. The initial-state part is from the Kohn–Sham core level in the ground state, and the screening part is the rest, which is negative where the electrons screen the hole better than at the reference. The final state is the one that an SCF with a closed shell reached, and there are no satellites, widths or intensities. Few atoms lie beside a dilute defect, so a shift doesn't show that its peak could be seen. A small v is a vacancy.", "lab_check": "This method missed its lab check, whose mark was a mean miss of 25%. On 36 shifts of a host's atom with one or two known bonds changed, r²SCAN's mean miss was 0.63 eV, or 56% of the measured shifts' mean size (59% in HSE06 and 52% in PBEsol). Of the 34 that were measured at 0.3 eV or more, it gave 33 the right sign and 1 almost no shift, but it gave the smaller shift of Si–H in silicon the wrong sign. All are lines of O, C, Si, Ge or As, so no metal's line was checked, and none was measured at a lone defect in a bulk crystal. They are of the same bond at a surface, at an interface or in a film, where its strain, screening and charge differ. Our shift was too large in 13 of the 14 where our defect was charged (mostly O–H), and too small in 15 of the 22 where it was neutral. On 6 shifts between two forms of a guest, mostly in heavily doped or implanted samples, r²SCAN's mean miss was 2.55 eV (89%), with every sign right. Most of that miss is from two shifts in SiO₂ between forms of opposite charge, which it made about 2.5 times too large.", "known_error": "In our tests in r²SCAN, a cell about twice as large moved 35 shifts at 16 charged defects by a mean 0.02 eV (1.5% of their mean size) and at most 0.08, and 12 shifts at 6 neutral ones by a mean 0.04 eV (6%) and at most 0.15, at a deep defect in silicon. A cutoff of 600 eV with harder PAW files for the light elements moved 20 shifts by a mean 0.01 eV (0.7%). Like atoms' core levels in the perfect cells differ by up to 0.04 eV, and mostly by under 0.01, so a shift of under 0.1 eV means little. Searching 47 defects again, with three times the random moves, found a state that was over 0.1 eV lower at 5 of their 154 stable charges (3%), all in oxides.", "notes": ["Ti's own line isn't given, as this defect is the reference for Ti's other forms in this crystal."], "lines": [{"line": "O 1s", "atom": "O2", "which": "the O whose bonds the defect changes most, or one of several such, which is on or near a site of its own, 1.8 Å from the nearest part of the defect", "neighbours_in_r²SCAN": "1 Ti at 1.83 Å and 3 La at 2.43 Å", "Bader_charge_in_r²SCAN_e": -1.27, "against": "the line of O on the same kind of site in the perfect crystal", "shift_eV": {"r²SCAN": 1.33, "HSE06": 1.4, "PBEsol": 1.24}, "shift_from_the_mean_line_of_all_its_sites_eV": {"r²SCAN": 1.46, "HSE06": 1.53, "PBEsol": 1.37}, "agreement_between_methods": "The three methods agree on the sign. They span 0.16 eV, or 12% of their mean size.", "parts_in_r²SCAN_eV": {"initial_state": 1.23, "screening": 0.1}, "alignment_and_images_included_in_r²SCAN_eV": 0.0, "reference_sites_in_r²SCAN": [{"share": 0.33, "neighbours": "6 La at 2.73 Å", "Bader_charge_e": -1.44, "shift_from_the_mean_eV": -0.26}, {"is_this_atom's": true, "share": 0.67, "neighbours": "4 La at 2.37 to 2.45 Å", "Bader_charge_e": -1.36, "shift_from_the_mean_eV": 0.13}]}, {"line": "O 1s", "atom": "O9", "which": "of the O at and around the defect, the one with the largest negative initial-state shift, which is on or near a site of its own, 3.5 Å from the nearest part of the defect", "neighbours_in_r²SCAN": "5 La at 2.43 to 2.81 Å", "Bader_charge_in_r²SCAN_e": -1.41, "against": "the line of O on the same kind of site in the perfect crystal", "shift_eV": {"r²SCAN": -0.17, "HSE06": -0.18, "PBEsol": -0.16}, "shift_from_the_mean_line_of_all_its_sites_eV": {"r²SCAN": -0.43, "HSE06": -0.44, "PBEsol": -0.42}, "agreement_between_methods": "The three methods agree on the sign. They span 0.02 eV, or 12% of their mean size.", "parts_in_r²SCAN_eV": {"initial_state": -0.2, "screening": 0.03}, "alignment_and_images_included_in_r²SCAN_eV": -0.01, "reference_sites_in_r²SCAN": [{"is_this_atom's": true, "share": 0.33, "neighbours": "6 La at 2.73 Å", "Bader_charge_e": -1.44, "shift_from_the_mean_eV": -0.26}, {"share": 0.67, "neighbours": "4 La at 2.37 to 2.45 Å", "Bader_charge_e": -1.36, "shift_from_the_mean_eV": 0.13}]}], "structure_in_r²SCAN": {"shape": "One Ti lies 0.75 Å from a 7-fold site of La, with 4 O at 1.83 to 1.84 Å.", "largest_force_eV_per_Å": 0.02, "nearest_and_most_shifted_atoms": {"columns": "atom, x, y and z (Å from the defect's middle), Bader charge (e), and initial-state shift (eV; La 3d and O 1s) from its own site in the perfect crystal, or for one of the defect's own atoms from its reference", "rows": ["Ti1 0.000 0.000 0.000 +2.16 –", "O2 0.001 0.000 -1.833 -1.27 +1.23", "O3 0.001 -1.837 0.146 -1.29 +0.89", "O4 -1.593 0.919 0.141 -1.29 +0.89", "O5 1.593 0.919 0.141 -1.29 +0.89", "La6 -2.025 1.161 -2.502 +2.09 +0.20", "La7 2.028 1.161 -2.501 +2.09 +0.20", "La8 0.001 -2.331 -2.517 +2.09 +0.24", "O9 0.003 2.583 2.328 -1.41 -0.20", "O10 -2.241 -1.281 2.342 -1.41 -0.20", "O11 2.240 -1.281 2.344 -1.41 -0.20", "La12 -1.907 3.391 0.767 +2.11 +0.23", "La13 1.909 3.390 0.769 +2.11 +0.22", "La14 -1.983 -3.350 0.769 +2.11 +0.22", "La15 -3.892 -0.049 0.776 +2.11 +0.20", "La16 1.984 -3.352 0.769 +2.11 +0.22"]}, "primitive_cell_Å": ["3.9352 0.0000 0.0000", "-1.9676 3.4080 0.0000", "0.0000 0.0000 6.1270"], "supercell_matrix": [[2, 4, 0], [2, -2, 0], [-1, -2, -2]], "nearest_image_Å": 13.6}, "run_times": ["r²SCAN relaxation in VASP, with core levels and a triplet's single point (120 atoms): 2,906 s on 16 vCPUs (AMD EPYC).", "r²SCAN relaxation of the perfect cell in VASP, with core levels (120 atoms): 1,021 s on 16 vCPUs (AMD EPYC).", "r²SCAN single point in VASP, and its Bader charges in critic2, 2 runs (120 atoms): 481 to 501 s each on 16 vCPUs (AMD EPYC).", "r²SCAN single points without a core hole and with each, in VASP, from a semilocal warm-up, 2 runs (120 atoms): 2,306 to 3,516 s each on 16 vCPUs (AMD EPYC, Intel Xeon).", "HSE06 single point without a core hole, in VASP, from a semilocal warm-up, 2 runs (120 atoms): 1,659 to 1,750 s each on 16 vCPUs (Intel Xeon).", "HSE06 single point with a core hole, in VASP, from a semilocal warm-up, 4 runs (120 atoms): 1,027 to 2,315 s each on 16 vCPUs (AMD EPYC, Intel Xeon).", "PBEsol single points without a core hole and with each, in VASP, from a semilocal warm-up, 2 runs (120 atoms): 599 to 1,007 s each on 16 vCPUs (AMD EPYC).", "PBEsol single point without a core hole, in VASP, from a semilocal warm-up (120 atoms): 292 s on 16 vCPUs (AMD EPYC)."]}